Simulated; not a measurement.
{"formula": "Ca3Pt2Zn2As4", "space_group": "P-3m1", "property": "Bader charges", "method": {"name": "r²SCAN, with Bader's analysis of the density", "program": "our DFT code", "known_error": "In our tests on over 100 crystals, our DFT code's and VASP's mean charges of an element differed by 0.01 e in the median, and by about 0.3 e at most, in perchlorates, where our DFT code's match a calculation with all the electrons."}, "notes": ["Sites are numbered by element in the order of the structure's list, and are given only where an element's atoms differ by 0.05 e or more.", "A Bader charge is not an oxidation state: in a salt it's usually smaller, and in an alloy it also counts how the atoms share the space.", "Our own script averages the atoms' charges, and gives any maximum of the density on a bond between two like atoms of a non-metal or metalloid to those atoms.", "Electrons between the atoms, as in an electride, count as an atom's unless the density has a maximum there.", "The values leave out spin–orbit coupling."], "structure": {"cell": {"a": 4.187, "c": 15.412}, "sites": [["Ca", "1a", 0, 0, 0], ["Ca", "2c", 0, 0, 0.2734], ["Pt", "2d", "1/3", "2/3", 0.1351], ["Zn", "2d", "1/3", "2/3", 0.5594], ["As", "2d", "1/3", "2/3", 0.3919], ["As", "2d", "1/3", "2/3", 0.8602]], "relaxed_in": "r²SCAN", "starting_structure": "a calculated one, made by putting other elements into a structure from the Materials Project or the Crystallography Open Database and relaxing it with the learned potential PET-OMat"}, "values": {"mean_charges_e": {"Ca": 1.47, "Pt": -1.0, "Zn": 0.56, "As": -0.88}, "charges_of_unlike_sites_e": {"As1": -1.27, "As2": -0.49}, "mean_basin_volumes_Å3": {"Ca": 13.8, "Pt": 26.8, "Zn": 15.4, "As": 27.0}}, "ground_state": {"method": "r²SCAN", "program": "our DFT code", "energy_above_hull_meV_per_atom": 30, "magnetic_order": "none"}, "run_times": {"this_property": ["Our DFT code, r²SCAN single point with Bader charges (11 atoms, 576 k-points): 11 s on 16 vCPUs (AMD EPYC)."]}}